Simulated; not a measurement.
{"formula": "Sn3Ir2Se3", "space_group": "R-3", "property": "elastic stiffness", "method": {"name": "r²SCAN, from the stresses under strains of about 1% with the atoms relaxed, at 0 K", "program": "dft", "known_error": "In our tests of r²SCAN on semiconductors and insulators without moments, the bulk modulus was typically 6% from the measured one (167 crystals), and the shear modulus 4%, mostly too high (57)."}, "notes": ["The constants are the independent ones, in Voigt's notation, with x along a and y in the plane of a and b.", "The first three moduli are a polycrystal's, as Hill's means of Reuss's and Voigt's bounds, and they give the sound speeds and the Debye temperature. The hydrostatic bulk modulus is a single crystal's, in the limit of zero pressure. The minimum conductivity is Cahill's estimate of what vibrations alone would carry in the same solid fully disordered, at high temperature, and isn't the crystal's.", "An elastically stable crystal can still have unstable vibrations.", "The values leave out spin–orbit coupling."], "structure": {"cell": {"a": 12.75, "c": 15.641}, "sites": [["Sn", "18f", 0.0103, 0.1716, 0.3395], ["Sn", "18f", 0.0608, 0.6049, 0.6068], ["Ir", "6c", 0, 0, 0.2463], ["Ir", "18f", 0.0004, 0.5002, 0.7549], ["Se", "18f", 0.0173, 0.1813, 0.8344], ["Se", "18f", 0.0523, 0.601, 0.1005]], "relaxed_in": "r²SCAN", "starting_structure": "a calculated one from the Materials Project"}, "values": {"bulk_modulus_GPa": 104, "shear_modulus_GPa": 60.8, "young_modulus_GPa": 153, "poisson_ratio": 0.26, "elastically_stable": true, "elastic_constants_GPa": {"C11": 179, "C12": 60.0, "C13": 69.8, "C33": 181, "C44": 68.0, "C14": 10.9, "C15": 0.2}, "density_g_per_cm3": 8.85, "hydrostatic_bulk_modulus_GPa": 104, "bulk_modulus_bounds_GPa": [104, 104], "shear_modulus_bounds_GPa": [59.8, 61.7], "universal_anisotropy_index": 0.16, "bulk_over_shear_modulus": 1.71, "young_moduli_along_x_y_z_GPa": [142, 142, 140], "linear_compressibilities_along_x_y_z_per_TPa": [3.32, 3.32, 2.97], "longitudinal_sound_speed_km_per_s": 4.58, "transverse_sound_speed_km_per_s": 2.62, "mean_sound_speed_km_per_s": 2.91, "debye_temperature_K": 305, "minimum_lattice_thermal_conductivity_W_per_m_K": 0.68}, "measured": ["Measured: density 9.054 g/cm³ (rhombohedral, calculated from X-ray cell)."], "ground_state": {"method": "r²SCAN", "program": "dft", "energy_above_hull_meV_per_atom": 0, "magnetic_order": "none"}, "notes_on_the_results": {"notes": ["The remaining notes are on the crystal's structure and ground state.", "At its size, the gap in r²SCAN is typically 20 to 40% too narrow, by our tests, and can be under half the real one."]}, "run_times": {"this_property": ["r²SCAN relaxation in a fixed cell for the elastic constants, 3 runs (32 atoms, 81 k-points): from 91 s (4 steps) to 3.5 min (5 steps) on 16 vCPUs (AMD EPYC), summing to 7.8 min.", "r²SCAN relaxation in a fixed cell for the elastic constants, 2 runs (32 atoms, 81 k-points): 4 s (3 steps) and 8 s (5 steps) on one H100 GPU.", "Together these used 2.1 vCPU-hours and 12 s of an H100."]}}